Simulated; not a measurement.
{"material": "amorphous La₄₈Al₂₃Si₁₉Hf₁₀ oxide", "family": "amorphous high-κ oxides", "design": {"base": "La", "second": "Si", "second_percent": 19, "third": "Hf", "third_percent": 10, "fourth": "Al", "fourth_percent": 23, "nitrogen": 0}, "nominal_atomic_percent": {"Al": 8.7, "Hf": 3.78, "La": 18.15, "O": 62.19, "Si": 7.18}, "method": "One cell of this glass, which learned potentials quenched from the melt and DFT then relaxed. One cell's values scatter about the glass's. Springs kept the hot anions from pairing. So fast a quench leaves more disorder than a real glass has, and the composition may really crystallise or unmix. VASP then calculated the cells in r²SCAN+rVV10 at one k-point, without spin. A cell counts as relaxed if no force is over 0.15 eV/Å. A learned potential proposes how the ions follow a strain or a field, and directions in which it slides are pinned. That can leave one cell's modulus a fifth too high. The moduli are Voigt's averages, an upper bound. Neighbours are counted within 1.32 times the cation's usual distance to its three nearest anions, and their means are over the cations. The mean bond length averages each kind of bond's median. The formation energy is from the elements' crystals and molecules, whose runs had their own cutoff and k-meshes, with no correction. The electrons' responses are plain r²SCAN's. The spectrum is of independent electrons on a finer mesh, with the empty bands raised by HSE06's shift. Tauc's line is fitted where α is 30,000 to 200,000 per cm, and no gap is given where it ends well below the cells' lowest transitions. The index is at 633 nm, from ε∞ in a finite field, with that spectrum's dispersion.", "check_against_measurements": {"summary": "Against measurements on dense films and bulk glasses of oxides and oxynitrides, this method's mean error, and its root-mean-square error in a change, were: density 1% low and 5% (45 cases); Young's modulus 18% low and 21% (29 cases); index 1% high and 3% (34 cases); dielectric constant κ 3% low and 37% (76 cases); Tauc gap 13% low and 23% (31 cases, and 1 with no value). Over amorphous materials of all sorts, they were 1% high and 2% for 50 bond lengths, and 1% high and 13% for 53 coordination numbers. No formation energy or thermal conductivity was compared.", "properties": {"density": {"bar": "met", "least_change_taken_as_resolved": "12%"}, "Young's modulus": {"bar": "missed, with an error in a change of 21% (23% among films), against a bar of 11% and 64% for predicting no change", "least_change_taken_as_resolved": "26%"}, "refractive index": {"bar": "missed, with an error in a change of 4.1% among films, against a bar of 3.5% and 19% for predicting no change", "least_change_taken_as_resolved": "7%"}, "dielectric constant κ": {"bar": "missed, with an error in a change of 37% (45% among films), against a bar of 15% and 90% for predicting no change", "least_change_taken_as_resolved": "57%"}, "Tauc gap": {"bar": "missed, with an error in a change of 23%, against a bar of 9% and 39% for predicting no change", "least_change_taken_as_resolved": "26%"}, "mean bond length": {"bar": "missed, with an error in a change of 2.7% among films, against a bar of 2% and 22% for predicting no change", "least_change_taken_as_resolved": "4%"}, "mean coordination number": {"bar": "missed, with an error in a change of 13% (15% among films), against a bar of 10% and 69% for predicting no change", "least_change_taken_as_resolved": "17%"}}}, "known_limit": "In the comparison with measurements, five of nine films with much La or Zr had a calculated κ of 1.6 to 1.8 times the measured one, though two of LaLuO₃ had a third too little. So a rise in κ that comes from adding either may not be real.", "atoms_in_the_cell": {"Al": 9, "Hf": 4, "La": 17, "O": 61, "Si": 7}, "density_g_per_cm3": 5.482, "youngs_modulus_gpa": 100.12, "mean_coordination": 6.0, "mean_bond_length_angstrom": 2.248, "formation_energy_ev_per_atom": -3.501, "bulk_modulus_gpa": 85.61, "shear_modulus_gpa": 38.358, "failures": [], "structure_from_the_learned_potential": {"cubic_cell_side_angstrom": 11.128, "positions_angstrom": {"Al": [[4.32, 5.855, 8.113], [2.056, 3.819, 8.299], [1.913, 1.506, 3.235], [3.951, 8.533, 7.294], [6.91, 8.892, 10.73], [0.96, 4.474, 2.495], [9.247, 7.544, 7.125], [4.455, 1.445, 4.327], [6.305, 7.751, 8.329]], "Hf": [[10.108, 1.585, 3.952], [4.973, 2.475, 7.698], [3.063, 7.227, 2.342], [6.186, 2.614, 1.238]], "La": [[3.309, 4.201, 0.021], [6.078, 6.576, 5.088], [10.346, 6.753, 1.075], [9.827, 10.024, 9.427], [0.898, 9.749, 2.957], [9.931, 2.851, 0.539], [10.496, 5.002, 5.413], [7.15, 10.433, 6.401], [6.167, 6.473, 1.321], [8.042, 10.428, 2.23], [1.615, 0.657, 10.412], [2.118, 0.342, 6.408], [7.176, 2.757, 5.025], [4.434, 10.88, 1.535], [2.161, 7.784, 10.125], [7.141, 4.556, 9.448], [9.903, 2.041, 7.979]], "O": [[3.297, 0.236, 3.913], [6.932, 2.999, 7.408], [1.878, 0.626, 1.695], [4.397, 7.602, 8.772], [8.663, 0.167, 7.782], [7.917, 8.398, 7.762], [2.196, 4.885, 5.282], [2.765, 4.834, 2.791], [3.712, 10.345, 10.336], [5.143, 1.096, 9.08], [9.881, 8.504, 2.983], [2.687, 5.445, 8.76], [9.267, 7.268, 5.385], [10.606, 8.579, 7.545], [7.713, 2.877, 11.023], [6.642, 4.156, 2.653], [0.392, 4.327, 7.832], [0.871, 9.476, 5.423], [5.769, 1.698, 3.263], [6.053, 8.966, 1.11], [3.112, 2.646, 4.115], [0.773, 9.583, 10.362], [0.786, 0.769, 4.453], [8.274, 4.854, 4.461], [4.795, 4.476, 4.88], [3.1, 9.152, 2.194], [6.146, 9.714, 9.304], [0.94, 6.872, 6.332], [9.645, 4.17, 9.586], [8.721, 5.148, 1.476], [4.873, 6.861, 3.195], [9.882, 2.776, 5.67], [1.942, 2.898, 9.781], [3.656, 6.744, 6.469], [6.848, 7.229, 10.048], [6.1, 6.089, 7.598], [7.716, 7.018, 3.181], [0.654, 4.576, 0.805], [10.367, 1.127, 10.227], [10.109, 0.328, 2.37], [2.958, 2.689, 7.233], [8.366, 0.76, 4.612], [8.944, 2.971, 2.872], [2.164, 8.779, 7.547], [0.631, 0.607, 7.953], [8.563, 9.242, 0.068], [2.317, 7.374, 4.246], [5.594, 8.502, 6.589], [5.184, 1.397, 5.92], [4.136, 10.319, 7.691], [3.714, 6.577, 0.538], [4.808, 4.18, 8.727], [7.765, 9.192, 4.505], [6.663, 0.632, 1.07], [11.002, 5.571, 3.28], [1.229, 7.557, 1.406], [9.508, 5.907, 7.686], [5.659, 4.472, 0.186], [4.273, 2.2, 0.85], [0.012, 6.445, 9.752], [0.645, 2.826, 3.013]], "Si": [[10.555, 5.278, 8.812], [8.729, 7.979, 4.001], [4.782, 10.64, 9.162], [2.331, 6.494, 5.555], [3.348, 4.252, 4.247], [0.825, 8.5, 6.67], [8.226, 4.472, 2.857]]}}, "structure_relaxed_by_dft": {"cubic_cell_side_angstrom": 11.08, "positions_angstrom": {"Al": [[4.298, 5.821, 8.086], [2.065, 3.774, 8.227], [1.905, 1.526, 3.226], [3.924, 8.509, 7.273], [6.899, 8.832, 10.707], [0.927, 4.51, 2.492], [9.211, 7.493, 7.086], [4.463, 1.445, 4.321], [6.27, 7.731, 8.305]], "Hf": [[10.05, 1.625, 3.917], [4.988, 2.435, 7.665], [3.068, 7.174, 2.353], [6.159, 2.678, 1.276]], "La": [[3.232, 4.149, 0.041], [6.06, 6.558, 5.108], [10.222, 6.799, 1.007], [9.752, 9.979, 9.374], [0.947, 9.7, 2.94], [9.85, 2.835, 0.622], [10.446, 4.928, 5.403], [7.132, 10.357, 6.282], [6.105, 6.415, 1.266], [8.014, 10.422, 2.225], [1.559, 0.635, 10.365], [2.098, 0.324, 6.376], [7.178, 2.803, 4.979], [4.412, 10.859, 1.523], [2.146, 7.727, 10.104], [7.129, 4.513, 9.394], [9.804, 2.034, 7.986]], "O": [[3.307, 0.23, 3.895], [6.94, 2.983, 7.397], [1.84, 0.644, 1.691], [4.373, 7.573, 8.742], [8.582, 0.145, 7.698], [7.872, 8.345, 7.701], [2.161, 4.847, 5.286], [2.743, 4.85, 2.809], [3.696, 10.308, 10.304], [5.182, 1.094, 9.083], [9.823, 8.566, 2.936], [2.663, 5.409, 8.711], [9.31, 7.277, 5.341], [10.547, 8.54, 7.535], [7.658, 2.831, 10.974], [6.679, 4.291, 2.644], [0.392, 4.276, 7.788], [0.81, 9.435, 5.377], [5.765, 1.789, 3.266], [6.049, 8.936, 1.133], [3.11, 2.628, 4.108], [0.729, 9.502, 10.35], [0.758, 0.746, 4.389], [8.162, 4.899, 4.634], [4.776, 4.464, 4.885], [3.073, 9.105, 2.16], [6.13, 9.637, 9.282], [0.922, 6.833, 6.331], [9.602, 4.127, 9.549], [8.751, 5.057, 1.327], [4.902, 6.866, 3.185], [9.791, 2.716, 5.688], [1.957, 2.84, 9.702], [3.644, 6.711, 6.456], [6.824, 7.175, 10.01], [6.068, 6.067, 7.57], [8.023, 6.665, 3.023], [0.713, 4.506, 0.789], [10.287, 1.098, 10.178], [9.963, 0.582, 2.202], [2.972, 2.65, 7.162], [8.322, 0.666, 4.498], [8.969, 3.184, 3.02], [2.151, 8.782, 7.485], [0.616, 0.596, 7.91], [8.572, 9.099, 0.089], [2.312, 7.346, 4.248], [5.558, 8.484, 6.559], [5.22, 1.345, 5.898], [4.129, 10.295, 7.669], [3.709, 6.536, 0.541], [4.782, 4.144, 8.672], [7.539, 8.876, 4.32], [6.603, 0.66, 1.097], [10.846, 5.569, 3.248], [1.22, 7.447, 1.431], [9.455, 5.855, 7.641], [5.61, 4.431, 0.18], [4.23, 2.217, 0.932], [0.003, 6.416, 9.7], [0.662, 2.878, 3.087]], "Si": [[10.512, 5.231, 8.769], [8.749, 7.857, 3.921], [4.784, 10.602, 9.138], [2.311, 6.459, 5.558], [3.326, 4.232, 4.254], [0.798, 8.468, 6.635], [8.251, 4.768, 2.908]]}}, "run_times": ["melt and quench on the learned potential PET-MAD-S 1.6 (with VASP's single points, to correct its pressure), 6 runs (98 to 100 atoms): 6,360 to 8,904 s each on 4 vCPUs (AMD EPYC).", "r²SCAN+rVV10 relaxation in VASP, 6 runs (98 to 100 atoms): 415 to 1,599 s each on 16 vCPUs (AMD EPYC, Intel Xeon).", "r²SCAN response to a field in VASP, 4 runs (98 to 100 atoms): 982 to 1,841 s each on 16 vCPUs (AMD EPYC, Intel Xeon).", "r²SCAN+rVV10 force constants in VASP, 4 runs (98 to 100 atoms): 721 to 1,273 s each on 16 vCPUs (AMD EPYC, Intel Xeon).", "r²SCAN+rVV10 elastic constants in VASP, 6 runs (98 to 100 atoms): 1,137 to 3,450 s each on 16 vCPUs (AMD EPYC, Intel Xeon).", "HSE06 levels in VASP, 4 runs (98 to 100 atoms): 229 to 399 s each on 16 vCPUs (AMD EPYC, Intel Xeon).", "r²SCAN optical spectrum in VASP, 4 runs (98 to 100 atoms): 582 to 848 s each on 16 vCPUs (AMD EPYC, Intel Xeon)."]}